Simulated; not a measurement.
{"formula": "Mg2RhPt3Si4", "space_group": "P-4m2", "property": "orbital make-up of the electronic states", "method": {"name": "r²SCAN, with Löwdin's projections of the states", "program": "our DFT code", "known_error": "In our tests on 61 crystals, our DFT code and VASP agreed within 0.05 eV on a centre and 1 point on a share nine times in ten, but another choice of orbitals often changes a share by 10 to 60% of itself, and typically moves a centre by 0.1 eV, or by 0.3 for an early metal's d and 0.7 for a metal's p."}, "notes": ["Our DFT code projects the states on free atoms' orbitals, made orthogonal by Löwdin's method, and our own script averages over energy, so counts and shares are approximate.", "A shell's centre is the mean energy of the middle 80% of its filled states, over all its element's atoms, and its marks are the means around their 10% and 90% points. Its count includes its share of the bonds, so a formally empty shell has one too.", "Energies are from the Fermi level, and states are counted down to −12 eV, or −17 for Si 3p. A shell may have gaps between its marks, so its centre is a mean and needn't be a level. Weight in a distant band can pull a mark far out, and the centre too.", "Densities of states are of both spins, and are converged to about 5%, except beside narrow peaks and in dips. Those at the Fermi level are averaged over about 0.1 eV, so beside a steep edge they take in its tail.", "The rest of the states lies in shells that aren't named, such as most elements' outer s, or in no orbital, as between the atoms. Most metals' empty p shells aren't projected on, so their neighbours' counts and shares take in part of that weight.", "These states are calculated without spin–orbit coupling, which would split Pt 5d."], "structure": {"cell": {"a": 3.923, "c": 10.406}, "sites": [["Mg", "2g", 0, 0.5, 0.244], ["Rh", "1a", 0, 0, 0], ["Pt", "1b", 0.5, 0.5, 0], ["Pt", "2g", 0, 0.5, 0.6391], ["Si", "1c", 0.5, 0.5, 0.5], ["Si", "1d", 0, 0, 0.5], ["Si", "2g", 0, 0.5, 0.8656]], "relaxed_in": "r²SCAN", "starting_structure": "a calculated one from the Alexandria database"}, "values": {"filled_shells": {"Rh 4d": {"electrons_per_atom": 8.5, "centre_eV": -3.59, "lower_mark_eV": -6.5, "upper_mark_eV": -1.9}, "Pt 5d": {"electrons_per_atom": 9.0, "centre_eV": -4.98, "lower_mark_eV": -7.1, "upper_mark_eV": -2.6}, "Si 3p": {"electrons_per_atom": 3.0, "centre_eV": -4.74, "lower_mark_eV": -8.2, "upper_mark_eV": -0.9}}, "states_at_the_fermi_level_per_eV_per_atom": 0.32, "mean_states_per_eV_per_atom_in_ranges_from_the_fermi_level": {"−1.5 to 0 eV": 0.29, "−0.3 to 0 eV": 0.31, "0 to 0.3 eV": 0.37, "0 to 1.5 eV": 0.37}, "shares_at_the_fermi_level_percent": {"Si 3p": 46, "Pt 5d": 19, "Rh 4d": 11, "the rest": 24}, "states_at_the_fermi_level_per_eV_per_atom_of_its_element": {"Rh 4d": 0.36, "Pt 5d": 0.2, "Si 3p": 0.37}}, "ground_state": {"method": "r²SCAN", "program": "our DFT code", "energy_above_hull_meV_per_atom": 86, "magnetic_order": "none"}, "notes_on_the_results": {"notes": ["Within 1.5 eV of the Fermi level the density of states, per eV and atom and averaged over about 0.1 eV, is highest (0.46) at +0.95 eV. Within 1.5 eV of the Fermi level it is lowest (0.22) at −1.20 eV."]}, "run_times": {"this_property": ["Our DFT code, r²SCAN single point with density of states (10 atoms, 324 k-points, 2,023-point k-mesh for the density of states): 23 s on 16 vCPUs (AMD EPYC)."]}}